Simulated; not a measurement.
{"formula": "Ca6In2N", "space_group": "Fm-3m", "property": "electric field gradients and quadrupole couplings", "method": {"name": "r²SCAN", "program": "dft", "known_error": "In our tests on 74 crystals, none a known magnet or with a U, 83 quadrupole couplings lay typically 10% from the measured ones, but small ones can be far off, and in four salts with nearly degenerate d orbitals Fe's Mössbauer splittings were mostly 1.6 to 3 times too large."}, "notes": ["The gradients are for atoms at rest. Vzz is the tensor's principal value of largest size. A coupling is the size of eQVzz/h, for the isotope's tabulated quadrupole moment Q (Stone, IAEA, INDC(NDS)-0833, 2021).", "Spin–orbit coupling is left out, which can move the gradients at and beside In. In our tests it moved some heavy elements' by next to nothing, and Bi's in Bi₂Se₃ by over half.", "The gradients are those of the magnetic state, whose order, uneven filling of the orbitals or slight distortion can give a site a gradient or an asymmetry that the structure's symmetry forbids. Where it makes a site's atoms differ, the largest is given. An NQR line leaves out the hyperfine field of that order, which would split it.", "The remaining notes are on the crystal's structure and ground state.", "r²SCAN can give a metal moments that are too large, or that the real one lacks, and can choose the wrong order."], "caution": "The crystal's structure or ground state is in some doubt; see the notes after the results.", "values": {"sites": {"Ca": {"Vzz_1e21_V_per_m2": -2.95, "asymmetry": 0.0, "Vzz_axis": "along ⟨100⟩ (towards a neighbouring N)", "isotope": "43Ca", "quadrupole_coupling_size_MHz": 2.91, "highest_NQR_line_MHz": 0.624}, "In": {"Vzz_1e21_V_per_m2": 0.0}, "N": {"Vzz_1e21_V_per_m2": 0.0}}}, "structure": {"cell": {"a": 10.037}, "sites": [["Ca", "24e", 0.2372, 0, 0], ["In", "8c", 0.25, 0.25, 0.25], ["N", "4a", 0, 0, 0]], "relaxed_in": "r²SCAN", "starting_structure": "a calculated one from the Alexandria database"}, "ground_state": {"method": "r²SCAN", "program": "dft", "energy_above_hull_meV_per_atom": 0, "magnetic_order": "ferromagnetic", "kind_of_order_is_decided_in_this_method": false}, "notes_on_the_results": {"notes": ["Among the atoms of Ca, Vzz lies along 3 different directions.", "The remaining notes are on the crystal's structure and ground state.", "The magnetic order is undecided, since a rougher run with opposed spins, which are slight within the atomic spheres, ended near or below parallel spins and wasn't followed up."]}, "run_times": {"this_property": ["r²SCAN single point with electric field gradients, 2 runs (9 atoms, spin-polarised): 22 s (9×9×9 k-mesh) and 48 s (12×12×12 k-mesh) on 16 vCPUs (AMD EPYC)."]}}